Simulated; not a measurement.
{"formula": "C7H5N4Tl", "space_group": "C2/c", "property": "spin–orbit splittings at the band edges", "method": {"name": "r²SCAN with spin–orbit coupling", "program": "dft", "known_error": "In our tests on 11 semiconductors with no atom heavier than tellurium, r²SCAN's split-off energies were typically 5% under the measured ones (in Carrier and Wei, arXiv:cond-mat/0403409), while its gaps are usually too narrow, and its spin splittings have had only one test against measurement (Sakano et al., arXiv:1205.3005)."}, "notes": ["The bands, and so the gap, were made self-consistent with spin–orbit coupling, with no atom moved.", "The crystal has an inversion, which with time reversal keeps every level twofold, so no band's spins are split.", "Coordinates of k are in the reciprocal axes of the conventional cell.", "The remaining notes are on the crystal's structure and ground state.", "The gap in r²SCAN+rVV10 is typically 20 to 30% too narrow, by our tests.", "With spin–orbit coupling a gap in r²SCAN+rVV10 is usually too narrow, so it needn't be nearer the real one than the gap without."], "caution": "The crystal's structure or ground state is in some doubt; see the notes after the results.", "structure": {"cell": {"a": 32.35, "b": 3.776, "c": 12.617, "beta": 98.43}, "sites": [["Tl", "8f", 0.0384, 0.0115, 0.3958], ["C", "8f", 0.0979, 0.3763, 0.1455], ["C", "8f", 0.1382, 0.237, 0.1272], ["C", "8f", 0.1506, 0.2478, 0.0257], ["C", "8f", 0.1652, 0.0957, 0.2134], ["C", "8f", 0.1898, 0.1208, 0.0116], ["C", "8f", 0.2041, -0.0327, 0.1986], ["C", "8f", 0.2165, -0.0197, 0.0977], ["N", "8f", 0.0356, 0.4256, 0.6194], ["N", "8f", 0.0487, 0.4285, 0.723], ["N", "8f", 0.0661, 0.4531, 0.0681], ["N", "8f", 0.0877, 0.4487, 0.2424], ["H", "8f", 0.1303, 0.3645, 0.9586], ["H", "8f", 0.155, 0.0865, 0.2914], ["H", "8f", 0.1996, 0.1347, 0.9332], ["H", "8f", 0.2248, 0.1444, 0.7654], ["H", "8f", 0.247, 0.1198, 0.5863]], "relaxed_in": "r²SCAN+rVV10", "starting_structure": "a measured one from the Crystallography Open Database"}, "values": {"r²SCAN_gap_without_the_coupling_eV": 3.55, "r²SCAN_gap_with_the_coupling_eV": 3.36, "valence_top_at": "near k = (0.83, 0, 0.08)", "conduction_bottom_at": "zone-boundary point k = (0.5, 0.5, 0)", "valence_spin_splitting_meV": 0, "valence_spin_splitting_coefficient_α_eV_Å": 0, "conduction_spin_splitting_meV": 0, "conduction_spin_splitting_coefficient_α_eV_Å": 0}, "ground_state": {"method": "r²SCAN+rVV10", "program": "dft", "energy_above_hull_meV_per_atom": 243, "magnetic_order": "none"}, "notes_on_the_results": {"notes": ["Without the coupling, the conduction edge at the zone-boundary point k = (0.5, 0.5, 0) has three levels within 316 meV. With it, the second pair of levels there lies 241 meV higher than the first, and the third 422 meV higher. The closest fit to one threefold level has a split-off energy of 243 meV. That doesn't count as a value, since levels so far apart may be unrelated, and fit by chance.", "Without the coupling, the valence edge isn't a threefold level that lies clear of the other bands, so it gets no split-off energy.", "The remaining notes are on the crystal's structure and ground state.", "The ground state's band edges weren't searched for again with spin–orbit coupling, so its gap with that may be too wide."]}, "run_times": {"this_property": ["r²SCAN single point, 2 runs (68 atoms): 12 s (20 k-points) and 23 s (60 k-points) on 16 vCPUs (AMD EPYC).", "r²SCAN single point with band energies, 3 runs (68 atoms, 20 k-points): from 13 s (bands at 11 k-points) to 24 s (bands at 40 k-points) on 16 vCPUs (AMD EPYC), summing to 54 s.", "r²SCAN+SOC single point with band energies (68 atoms, 20 k-points, with a search for the band edges over many further k-points): 44 s on 16 vCPUs (AMD EPYC).", "Together these used 35 vCPU-minutes."]}}